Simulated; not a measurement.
{"formula": "Pb4Zr3TiO12", "space_group": "I4mm", "property": "a calculation that gave no result", "of": {"calculation": "a search for hops in a learned potential", "settings": {"ion": "O", "by": "vacancy"}}, "method": {"name": "a search for hops in a learned potential, for the crystal as relaxed in r²SCAN", "program": "UPET 0.3.1, and the DFT code"}, "notes": ["The remaining notes are on the crystal's structure and ground state.", "The gap in r²SCAN is typically 20 to 30% too narrow, by our tests.", "With spin–orbit coupling a gap in r²SCAN is usually too narrow, so it needn't be nearer the real one than the gap without."], "structure": {"cell": {"a": 8.148, "c": 8.56}, "sites": [["Pb", "8c", 0.2385, 0.2385, 0], ["Zr", "2a", 0, 0, 0.2901], ["Zr", "4b", 0, 0.5, 0.2836], ["Ti", "2a", 0, 0, 0.774], ["O", "2a", 0, 0, 0.0598], ["O", "2a", 0, 0, 0.57], ["O", "4b", 0, 0.5, 0.0535], ["O", "8d", 0.2405, 0, 0.8204], ["O", "8d", 0.2511, 0, 0.3276]], "relaxed_in": "r²SCAN", "starting_structure": "an ordered model of a disordered alloy, made by putting other elements into a structure from the Materials Project or the Crystallography Open Database and relaxing it with the learned potential PET-OMat"}, "ground_state": {"method": "r²SCAN", "program": "dft", "energy_above_hull_meV_per_atom": 40, "magnetic_order": "none"}, "notes_on_the_results": {"notes": ["No barrier is given for O by vacancies, since the search in the learned potential failed to reach the saddle of a hop that may decide the barrier, and a second search, in PET-OMat, gave no sound path either. So DFT had no sound path to calculate. The search ran in the learned potential PET-MAD, in a supercell of 80 atoms that repeats every 11.5 Å, with the crystal's lattice held. The vacancy and its saddles were then relaxed again in a cell of 320 atoms (16.3 Å), whose energies are given. The potential has no notion of charge. In PET-MAD the perfect supercell is slightly unstable: relaxed from small random shifts, its atoms end up to 0.25 Å from their sites, and its energy falls by 2.6 meV per atom, or 0.21 eV in all. The hops are those of the distorted supercell, with one of each kind standing for the rest. The vacancy is lowest at O1. It is 0.01 eV higher at O2, 0.36 eV higher at O4, 0.42 eV higher at O3 and 0.69 eV higher at O5. Energies are counted from the vacancy's lowest form. The vacancy's lowest hops are one from O2 to O4, of 2.90 Å along ⟨101⟩, with its saddle at 0.55 eV; one from O4 to O4, of 2.77 Å along ⟨110⟩, at 0.81 eV; one from O1 to O4, of 2.84 Å along ⟨101⟩, at 0.86 eV; one from O4 to O3, of 3.11 Å along ⟨101⟩, at 1.21 eV; one from O4 to O3, of 2.91 Å in the bc plane, at 1.30 eV. Of 19 candidate hops, 6 were followed to a saddle. As the potential relaxes them, without DFT, the hops that it followed to a saddle cross the crystal in the ab plane at 1.21 eV, which is at best an upper limit. That figure doesn't count as a value. Halfway along, and roughly relaxed by the potential in the smaller cell, 2 hops whose saddles weren't reached lie at 0.87 eV and 0.92 eV. The search broke down there, so that is no result. The search was then repeated with PET-OMat as the potential. As the potential relaxes them, without DFT, the hops that it followed to a saddle cross the crystal in the ab plane at 0.97 eV, which is at best an upper limit. That figure doesn't count as a value. Halfway along, and roughly relaxed by the potential in the smaller cell, 2 hops whose saddles weren't reached lie at 0.67 eV and 0.73 eV. The search broke down there, so that is no result. Every barrier, place, length and energy here, but the perfect crystal's, comes from structures that the learned potential relaxed and DFT didn't. Fixed settings of the search for hops, unless a run says otherwise: BFGS relaxes the defect's forms to 0.015 eV/Å or for 150 steps, whichever comes first. A band starts with 5 to 9 images between its ends, and has springs of 1 eV/Å² and the improved tangent. FIRE moves it to 0.3 eV/Å or for 25 steps, and then, with its top image climbing and looser limits for the others, to 0.04 eV/Å or for 80 steps. A band that passes a resting place is split there. A top image that hasn't settled is then moved on its own, by BFGS. A hop is given up if its ends relax to other places, if over 0.12 eV/Å is left on its top image, or if an atom jumps over 2.2 Å between images. In a larger cell BFGS relaxes each form and saddle to 0.01 eV/Å or for 110 steps, with a saddle kept from moving along its band. Any band still running 120 minutes into the search is stopped, and so is any relaxation at 180 minutes. Within one search, any second potential only recalculates the energies, with no atom moved, and its figures aren't given here.", "The remaining notes are on the crystal's structure and ground state.", "Another structure of this formula, one from the Materials Project in space group Pm, lies 9 meV per atom below the crystal."]}, "run_times": {"this_calculation": ["The learned potential PET-MAD, relaxations and nudged elastic bands for a vacancy's hops (79 atoms, at least 6 paths, minima and saddles relaxed again with 319 atoms): 16 min on 16 vCPUs (Intel Xeon).", "The learned potential PET-OMat, relaxations and nudged elastic bands for a vacancy's hops (79 atoms, at least 13 paths, minima and saddles relaxed again with 319 atoms): 51 min on 16 vCPUs (AMD EPYC).", "Together these used 18 vCPU-hours."]}}